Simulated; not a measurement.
{"formula": "Na3Mg2SbSe6", "space_group": "C2/m", "property": "band gap", "method": {"name": "HSE06, without phonons or spin–orbit coupling, but for the values that name the coupling", "program": "dft", "known_error": "In our tests on 150 semiconductors to which it gave 1 to 4 eV, HSE06 missed the measured gap by 0.3 eV on average, and was up to about 1 eV too narrow in ionic ones."}, "notes": ["HSE06's band edges were sought on its k-mesh, at points where the ground state's bands lie at or near their edges, and where its own levels pointed to a narrower gap. So a place that symmetry doesn't fix is usually taken from those bands, and is only rough.", "The change that spin–orbit coupling makes to the gap is from HSE06 made self-consistent with it.", "Coordinates of k are in the reciprocal axes of the conventional cell."], "values": {"band_gap_eV": 1.11, "gap_type": "indirect", "valence_top_at": "near k = (0.12, 0.38, −0.27)", "conduction_bottom_at": "near k = (0.64, 0.01, −0.51)", "least_direct_gap_eV": 1.25, "least_direct_gap_at": "near k = (0.66, 0.02, −0.55)", "band_gap_with_spin_orbit_eV": 1.08, "least_direct_gap_with_spin_orbit_eV": 1.14}, "structure": {"cell": {"a": 6.827, "b": 11.822, "c": 7.293, "beta": 108.18}, "sites": [["Na", "2a", 0, 0, 0], ["Na", "4g", 0, 0.3369, 0], ["Mg", "4h", 0, 0.1669, 0.5], ["Sb", "2d", 0, 0.5, 0.5], ["Se", "4i", 0.2471, 0, 0.715], ["Se", "8j", 0.2345, 0.3377, 0.7182]], "relaxed_in": "r²SCAN", "starting_structure": "a calculated one from the Alexandria database"}, "ground_state": {"method": "r²SCAN", "program": "dft", "energy_above_hull_meV_per_atom": 7, "band_gap_eV": 0.68, "band_gap_with_spin_orbit_eV": 0.66, "magnetic_order": "none"}, "run_times": {"this_property": ["HSE06 single point with band energies, 2 runs (12 atoms): 21 s (18 k-points, bands at 3 k-points) and 43 s (63 k-points, bands at 9 k-points) on 16 vCPUs (Intel Xeon).", "HSE06+SOC single point with band energies (12 atoms, 18 k-points, bands at 3 k-points): 68 s on 32 vCPUs (Intel Xeon).", "Together these used 53 vCPU-minutes."]}}